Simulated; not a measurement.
{"formula": "Sc2Pd8P", "space_group": "Immm", "property": "Bader charges", "method": {"name": "r²SCAN, with Bader's analysis of the density", "program": "our DFT code", "known_error": "In our tests on over 100 crystals, our DFT code's and VASP's mean charges of an element differed by 0.01 e in the median, and by about 0.3 e at most, in perchlorates, where our DFT code's match a calculation with all the electrons."}, "notes": ["Sites are numbered by element in the order of the structure's list, and are given only where an element's atoms differ by 0.05 e or more.", "A Bader charge is not an oxidation state: in a salt it's usually smaller, and in an alloy it also counts how the atoms share the space.", "Our own script averages the atoms' charges, and gives any maximum of the density on a bond between two like atoms of a non-metal or metalloid to those atoms.", "Electrons between the atoms, as in an electride, count as an atom's unless the density has a maximum there."], "values": {"mean_charges_e": {"Sc": 1.66, "Pd": -0.43, "P": 0.09}, "charges_of_unlike_sites_e": {"Pd1": -0.26, "Pd2": -0.55, "Pd3": -0.44}, "mean_basin_volumes_Å3": {"Sc": 9.9, "Pd": 17.6, "P": 12.4}}, "structure": {"cell": {"a": 4.522, "b": 5.647, "c": 13.53}, "sites": [["Sc", "4i", 0, 0, 0.1884], ["Pd", "4g", 0, 0.2539, 0], ["Pd", "4j", 0.5, 0, 0.3102], ["Pd", "8l", 0, 0.2557, 0.3701], ["P", "2c", 0.5, 0.5, 0]], "relaxed_in": "r²SCAN", "starting_structure": "a calculated one from the Alexandria database"}, "ground_state": {"method": "r²SCAN", "program": "our DFT code", "energy_above_hull_meV_per_atom": 84, "magnetic_order": "none"}, "run_times": {"this_property": ["Our DFT code, r²SCAN single point with Bader charges (11 atoms, 540 k-points): 52 s on 4 vCPUs (Intel Xeon)."]}}